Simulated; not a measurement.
{"formula": "NaVO(PO4)", "space_group": "Pnma", "property": "electric field gradients and quadrupole couplings", "method": {"name": "r²SCAN+U (U = 1 eV on V)", "program": "dft", "known_error": "In our tests on 74 crystals, none a known magnet or with a U, 83 quadrupole couplings lay typically 10% from the measured ones, but small ones can be far off, and in four salts with nearly degenerate d orbitals Fe's Mössbauer splittings were mostly 1.6 to 3 times too large."}, "notes": ["The gradients are for atoms at rest. Vzz is the tensor's principal value of largest size. A coupling is the size of eQVzz/h, for the isotope's tabulated quadrupole moment Q (Stone, IAEA, INDC(NDS)-0833, 2021). A site's number counts its element's sites in the structure's order.", "The gradients are those of the magnetic state, whose order, uneven filling of the orbitals or slight distortion can give a site a gradient or an asymmetry that the structure's symmetry forbids. Where it makes a site's atoms differ, the largest is given. An NQR line leaves out the hyperfine field of that order, which would split it.", "The remaining notes are on the crystal's structure and ground state.", "r²SCAN+U can choose the wrong magnetic order, or give one to a crystal that really has none.", "A U can give moments to a compound with one d electron that really has none, as it does the metal SrVO₃, and VO₂, whose ions really pair."], "caution": "Some of these results are doubtful; see the notes after them.", "values": {"sites": {"Na": {"Vzz_1e21_V_per_m2": -1.02, "asymmetry": 0.43, "Vzz_axis": "at 44° to its shortest bond (to O)", "isotope": "23Na", "quadrupole_coupling_size_MHz": 2.56, "highest_NQR_line_MHz": 1.32}, "V": {"Vzz_1e21_V_per_m2": 5.42, "asymmetry": 0.22, "isotope": "51V", "quadrupole_coupling_size_MHz": 6.81, "highest_NQR_line_MHz": 1.45}, "P": {"Vzz_1e21_V_per_m2": 0.77, "asymmetry": 0.62}, "O1": {"Vzz_1e21_V_per_m2": 10.4, "asymmetry": 0.38, "isotope": "17O", "quadrupole_coupling_size_MHz": 6.42, "highest_NQR_line_MHz": 1.87}, "O2": {"Vzz_1e21_V_per_m2": 10.3, "asymmetry": 0.24, "isotope": "17O", "quadrupole_coupling_size_MHz": 6.4, "highest_NQR_line_MHz": 1.9}, "O3": {"Vzz_1e21_V_per_m2": 1.29, "asymmetry": 0.89, "isotope": "17O", "quadrupole_coupling_size_MHz": 0.8, "highest_NQR_line_MHz": 0.216}, "O4": {"Vzz_1e21_V_per_m2": 10.2, "asymmetry": 0.22, "isotope": "17O", "quadrupole_coupling_size_MHz": 6.32, "highest_NQR_line_MHz": 1.88}}}, "structure": {"cell": {"a": 7.404, "b": 6.387, "c": 7.692}, "sites": [["Na", "4a", 0, 0, 0], ["V", "4c", 0.1726, 0.25, 0.2871], ["P", "4c", 0.3773, 0.25, 0.8933], ["O", "4c", 0.057, 0.25, 0.5081], ["O", "4c", 0.2168, 0.25, 0.022], ["O", "4c", 0.3925, 0.25, 0.3233], ["O", "8d", 0.1343, 0.5576, 0.2726]], "relaxed_in": "r²SCAN+U (U = 1 eV on V)", "starting_structure": "a calculated one from the Materials Project"}, "ground_state": {"method": "r²SCAN+U", "program": "dft", "energy_above_hull_meV_per_atom": 32, "magnetic_order": "antiferromagnetic"}, "notes_on_the_results": {"notes": ["Where the asymmetry is near 1, Vzz's sign and axis say little.", "The remaining notes are on the crystal's structure and ground state.", "The crystal lies 32 meV per atom above another structure of this formula, a measured one (COD 8104522) in space group P2_1/c.", "The electrons with a U may settle in several states, and this is the lowest that a search found in this cell."]}, "run_times": {"this_property": ["r²SCAN+U single point with electric field gradients (32 atoms, 120 k-points, spin-polarised): 64 s on 16 vCPUs (AMD EPYC)."]}}